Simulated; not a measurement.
{"material": "amorphous Sc₂O₃ on GaN", "family": "amorphous insulators on GaN and silicon carbide", "design": {"channel": "GaN", "host": "Sc", "guest": null, "share": 0.3, "nitrogen": 0}, "what": "one cell of amorphous Sc₂O₃", "formula": "Sc42O63", "method": "Quenched from the melt with the learned potential PET-MAD, which also gave the vibrations, and relaxed with its cell in r²SCAN (our DFT code). The gap with vibrations is from one snapshot, so its difference from the gap at rest is noisy. A gap is at Γ. It passes over one filled level for every 20 anions, and up to as many empty ones that are spread over fewer than ten atoms. Our DFT code is version 0.2.0, and VASP is version 6.6.1, in our patched build r10. PET-MAD gives forces in two ways, as the gradient of its energy and by a quicker direct prediction, which needn't agree with it. This cell was quenched with the gradient, and the glasses in the method's own check against measurements with the direct forces. The optical permittivity is from r²SCAN in VASP.", "check_against_measurements": {"summary": "Barriers for holes were compared with 18 photoemission values from three groups, mostly of simple oxides on GaN. A change of insulator within one group's values was 0.63 eV off, against 1.03 eV for predicting no change, but among the metal oxides alone it was hardly better than predicting no change. Barriers for electrons failed the same check (1.6 eV off, no better than no change), and oxynitrides, the interface's own dipole and the other properties are unchecked.", "properties": {"barrier for holes": {"bar": "missed, with an error in a change of 0.63 eV, where 0.5 was allowed and predicting no change gives 1.03", "least_change_taken_as_resolved": "0.65 eV"}}, "failed": {"barrier for electrons": "an error in a change of 1.63 eV, against a bar of 0.50 and 1.60 for predicting no change"}}, "known_limit": "Against 12 measured cases on GaN and SiC, ten of this method's conduction edges were within about 0.8 eV, as often high as low. MgO's was about 3 eV too low, and that of an oxide of Al and Ti 1.5 eV too high. So a change in the barrier for electrons between insulators was no better than predicting none.", "caveats": ["By our own rule, a cell is partly crystallised if its cations' strongest Bragg peak is over half a perfect crystal's. Glassy ones have 0.15 to 0.4 of it, and some lie between.", "The hybrid's gaps of these glasses can miss those of real films by about 2 eV either way. Silica's is 9.9 eV against a measured 8.9 (Afanas'ev and Stesmans, 2000), and MgO's barriers on GaN are 2.3 eV for holes and 0.1 for electrons, against a measured 1.2 and 2.8 (Supardan and colleagues, 2019)."], "quench_ps": 13.8, "partly_crystallised": false, "density_g_cm3": 3.701, "optical_permittivity_zz": 4.237, "gap_ev": {"r2scan": 4.32, "hse06": 5.49, "dielectric_dependent_pbe0": 6.112, "dielectric_dependent_pbe0_with_vibrations": 5.801}, "cations": {"Sc": {"anions_around": 5.976, "median_bond_angstrom": 2.113}}, "largest_force_left_ev_angstrom": 0.024, "structure_from_learned_potential": {"lattice_angstrom": [[10.941, 0.0, 0.0], [0.0, 10.941, 0.0], [0.0, 0.0, 10.941]], "sites_fractional": [["O", 0.7944, 0.4704, 0.2209], ["Sc", 0.1687, 0.0179, 0.3939], ["O", 0.0822, 0.5735, 0.8982], ["O", 0.068, 0.0793, 0.7926], ["O", 0.5822, 0.4233, 0.034], ["O", 0.1952, 0.0622, 0.5757], ["Sc", 0.5245, 0.6025, 0.425], ["Sc", 0.4436, 0.304, 0.4076], ["Sc", 0.4227, 0.4807, 0.9477], ["Sc", 0.8529, 0.9035, 0.3872], ["Sc", 0.3201, 0.8012, 0.5139], ["Sc", 0.0534, 0.7206, 0.5556], ["Sc", 0.4026, 0.6973, 0.1827], ["O", 0.9906, 0.5764, 0.6689], ["O", 0.4367, 0.8778, 0.1482], ["O", 0.8972, 0.7705, 0.9105], ["Sc", 0.6979, 0.9478, 0.7308], ["O", 0.5747, 0.0636, 0.67], ["O", 0.7134, 0.9634, 0.2975], ["Sc", 0.5507, 0.8491, 0.9846], ["O", 0.37, 0.2435, 0.5678], ["O", 0.7796, 0.205, 0.4624], ["Sc", 0.8912, 0.3514, 0.1022], ["Sc", 0.122, 0.5635, 0.0718], ["O", 0.5597, 0.7204, 0.5621], ["O", 0.8178, 0.4995, 0.9678], ["O", 0.0296, 0.247, 0.017], ["O", 0.165, 0.872, 0.9093], ["O", 0.1816, 0.9486, 0.2148], ["Sc", 0.0468, 0.079, 0.1332], ["Sc", 0.42, 0.0603, 0.5609], ["Sc", 0.5704, 0.6645, 0.7365], ["O", 0.8303, 0.3408, 0.7325], ["Sc", 0.9009, 0.6071, 0.8382], ["O", 0.7504, 0.633, 0.7192], ["O", 0.5864, 0.2653, 0.7831], ["O", 0.7791, 0.8882, 0.5718], ["O", 0.4563, 0.6572, 0.0006], ["Sc", 0.2079, 0.3174, 0.2097], ["O", 0.2603, 0.4195, 0.0541], ["Sc", 0.7255, 0.3939, 0.4048], ["O", 0.2269, 0.6601, 0.6096], ["Sc", 0.7048, 0.2135, 0.6425], ["Sc", 0.9427, 0.5528, 0.3114], ["O", 0.976, 0.0314, 0.4361], ["Sc", 0.986, 0.0354, 0.6213], ["O", 0.9559, 0.8928, 0.2304], ["Sc", 0.4448, 0.0305, 0.2654], ["O", 0.3976, 0.9591, 0.9143], ["O", 0.4162, 0.2505, 0.9739], ["Sc", 0.4871, 0.1196, 0.8612], ["O", 0.7054, 0.5662, 0.4415], ["O", 0.9166, 0.4059, 0.4344], ["Sc", 0.2486, 0.9759, 0.7731], ["O", 0.2971, 0.4048, 0.3326], ["O", 0.3095, 0.1526, 0.7832], ["O", 0.6084, 0.3417, 0.5487], ["O", 0.1072, 0.1787, 0.2906], ["O", 0.1474, 0.8399, 0.443], ["O", 0.912, 0.996, 0.0153], ["Sc", 0.9532, 0.2166, 0.3932], ["O", 0.2066, 0.1003, 0.0379], ["O", 0.3664, 0.9047, 0.6556], ["O", 0.7896, 0.249, 0.9674], ["O", 0.5241, 0.1188, 0.4115], ["O", 0.5924, 0.3256, 0.2962], ["Sc", 0.6962, 0.3895, 0.873], ["Sc", 0.2704, 0.922, 0.0486], ["Sc", 0.4691, 0.377, 0.6746], ["Sc", 0.7531, 0.0923, 0.0497], ["O", 0.0271, 0.8614, 0.6798], ["O", 0.8338, 0.0826, 0.7328], ["Sc", 0.8686, 0.8057, 0.0891], ["Sc", 0.1032, 0.7773, 0.2653], ["O", 0.0925, 0.3287, 0.7878], ["Sc", 0.9694, 0.3978, 0.6124], ["O", 0.3228, 0.4311, 0.7954], ["Sc", 0.2254, 0.2528, 0.9299], ["O", 0.2233, 0.7083, 0.1346], ["O", 0.3542, 0.9616, 0.4101], ["O", 0.6431, 0.0163, 0.9263], ["Sc", 0.1934, 0.2366, 0.6452], ["Sc", 0.9472, 0.2179, 0.8435], ["O", 0.3613, 0.6846, 0.3753], ["Sc", 0.5064, 0.278, 0.1316], ["O", 0.5925, 0.1204, 0.1499], ["O", 0.6951, 0.7546, 0.0821], ["O", 0.9009, 0.7224, 0.4312], ["O", 0.1038, 0.6123, 0.3814], ["O", 0.5495, 0.4974, 0.8021], ["O", 0.1612, 0.4164, 0.5791], ["Sc", 0.756, 0.7027, 0.5521], ["O", 0.426, 0.4826, 0.5212], ["O", 0.3702, 0.2014, 0.24], ["O", 0.5429, 0.5949, 0.2401], ["Sc", 0.6857, 0.1367, 0.3198], ["Sc", 0.2491, 0.5284, 0.4584], ["Sc", 0.6725, 0.5689, 0.1157], ["O", 0.6028, 0.8145, 0.8169], ["O", 0.0445, 0.4308, 0.1905], ["O", 0.8541, 0.1928, 0.2125], ["Sc", 0.171, 0.5201, 0.7431], ["O", 0.0128, 0.2218, 0.5741], ["O", 0.9784, 0.6667, 0.1591], ["Sc", 0.9998, 0.9109, 0.86]]}, "structure_after_r2scan": {"lattice_angstrom": [[10.884, 0.212, 0.017], [0.212, 11.007, 0.276], [0.017, 0.276, 10.857]], "sites_fractional": [["O", 0.7909, 0.4717, 0.2178], ["Sc", 0.178, 0.0145, 0.3878], ["O", 0.0788, 0.5767, 0.8955], ["O", 0.0764, 0.0795, 0.7903], ["O", 0.5825, 0.4201, 0.0273], ["O", 0.2032, 0.0643, 0.5692], ["Sc", 0.5249, 0.602, 0.4305], ["Sc", 0.4449, 0.3031, 0.4015], ["Sc", 0.4203, 0.4762, 0.9458], ["Sc", 0.842, 0.9021, 0.3987], ["Sc", 0.3257, 0.7965, 0.5204], ["Sc", 0.0514, 0.7273, 0.5583], ["Sc", 0.3996, 0.6912, 0.1834], ["O", 0.9761, 0.581, 0.6653], ["O", 0.439, 0.8721, 0.1548], ["O", 0.8864, 0.7844, 0.9027], ["Sc", 0.7075, 0.9445, 0.7402], ["O", 0.5763, 0.0655, 0.6783], ["O", 0.6787, 0.9578, 0.3265], ["Sc", 0.5542, 0.8516, 0.9878], ["O", 0.371, 0.2434, 0.5653], ["O", 0.7825, 0.2075, 0.4598], ["Sc", 0.8889, 0.3588, 0.0936], ["Sc", 0.1226, 0.5658, 0.072], ["O", 0.5508, 0.716, 0.5669], ["O", 0.8167, 0.4993, 0.9658], ["O", 0.0283, 0.254, 0.0112], ["O", 0.1731, 0.8793, 0.9232], ["O", 0.1617, 0.9477, 0.2108], ["Sc", 0.0444, 0.0925, 0.1291], ["Sc", 0.4226, 0.0581, 0.562], ["Sc", 0.5549, 0.6731, 0.7463], ["O", 0.8289, 0.3368, 0.7226], ["Sc", 0.8971, 0.6169, 0.8416], ["O", 0.7349, 0.6112, 0.737], ["O", 0.5908, 0.2704, 0.7805], ["O", 0.773, 0.8709, 0.5854], ["O", 0.4659, 0.6523, 0.001], ["Sc", 0.2153, 0.3139, 0.2097], ["O", 0.2607, 0.4214, 0.0513], ["Sc", 0.725, 0.3976, 0.3976], ["O", 0.2245, 0.6547, 0.6112], ["Sc", 0.705, 0.2125, 0.6414], ["Sc", 0.9396, 0.5522, 0.3056], ["O", 0.9733, 0.0281, 0.4358], ["Sc", 0.9987, 0.0385, 0.6197], ["O", 0.9293, 0.8863, 0.2357], ["Sc", 0.4963, 0.9966, 0.2834], ["O", 0.4032, 0.964, 0.9182], ["O", 0.4207, 0.2531, 0.9684], ["Sc", 0.4925, 0.1232, 0.8578], ["O", 0.7102, 0.5675, 0.4447], ["O", 0.9158, 0.4045, 0.4282], ["Sc", 0.2588, 0.9768, 0.7821], ["O", 0.291, 0.4081, 0.3308], ["O", 0.3125, 0.1543, 0.7818], ["O", 0.6057, 0.3431, 0.5415], ["O", 0.1101, 0.1778, 0.2885], ["O", 0.1514, 0.839, 0.4414], ["O", 0.9205, 0.0049, 0.011], ["Sc", 0.9571, 0.2172, 0.3912], ["O", 0.2139, 0.1139, 0.0431], ["O", 0.3701, 0.8966, 0.6622], ["O", 0.7897, 0.2562, 0.959], ["O", 0.5289, 0.1216, 0.4186], ["O", 0.6007, 0.3174, 0.2885], ["Sc", 0.6967, 0.4041, 0.8548], ["Sc", 0.2755, 0.939, 0.0592], ["Sc", 0.463, 0.3765, 0.67], ["Sc", 0.7588, 0.0997, 0.0428], ["O", 0.0366, 0.863, 0.6829], ["O", 0.8409, 0.0783, 0.7296], ["Sc", 0.8615, 0.8082, 0.0881], ["Sc", 0.0938, 0.7784, 0.2645], ["O", 0.0865, 0.3296, 0.7804], ["Sc", 0.968, 0.4005, 0.6078], ["O", 0.3131, 0.4195, 0.7977], ["Sc", 0.2288, 0.2636, 0.9236], ["O", 0.2211, 0.7006, 0.142], ["O", 0.3655, 0.9554, 0.4113], ["O", 0.6497, 0.013, 0.9302], ["Sc", 0.1953, 0.236, 0.6394], ["Sc", 0.9477, 0.2166, 0.8395], ["O", 0.3612, 0.6867, 0.3761], ["Sc", 0.5079, 0.27, 0.1282], ["O", 0.6026, 0.1137, 0.1515], ["O", 0.6921, 0.7521, 0.0898], ["O", 0.897, 0.7253, 0.4391], ["O", 0.0957, 0.6161, 0.378], ["O", 0.5305, 0.4992, 0.7923], ["O", 0.1575, 0.4197, 0.5754], ["Sc", 0.7572, 0.6881, 0.5653], ["O", 0.4211, 0.4814, 0.5161], ["O", 0.3768, 0.2098, 0.2424], ["O", 0.5393, 0.5802, 0.2454], ["Sc", 0.6906, 0.1457, 0.3208], ["Sc", 0.2465, 0.5317, 0.4522], ["Sc", 0.6601, 0.5662, 0.1091], ["O", 0.6093, 0.8135, 0.8225], ["O", 0.0407, 0.4327, 0.1864], ["O", 0.8577, 0.1873, 0.207], ["Sc", 0.1635, 0.516, 0.7398], ["O", 0.0163, 0.2235, 0.5695], ["O", 0.9761, 0.6708, 0.1522], ["Sc", 0.0071, 0.9136, 0.8625]]}, "run_times": ["r²SCAN and HSE06 on the channel's crystal in our DFT code (4 atoms): 11 s on 16 vCPUs (Intel Xeon).", "melt and quench of the insulator on the channel with PET-MAD, 10 runs (287 atoms): 556 to 1,922 s each on 16 vCPUs (AMD EPYC, Intel Xeon).", "r²SCAN relaxation of the stack in our DFT code, 10 runs (377 atoms): 369 to 1,506 s each on 16 vCPUs (AMD EPYC, Intel Xeon).", "melt, quench and vibrations of the glass with PET-MAD, on its energy's gradient, 6 runs (105 atoms): 5,042 to 5,521 s each on 4 vCPUs (AMD EPYC).", "r²SCAN relaxation of the glass in our DFT code, 6 runs (105 atoms): 100 to 505 s each on 16 vCPUs (AMD EPYC, Intel Xeon).", "levels of the glass in our DFT code, once with HSE06 and twice with dielectric-dependent PBE0, 6 runs (105 atoms): 187 to 273 s each on 16 vCPUs (AMD EPYC)."]}